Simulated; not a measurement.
{"formula": "La3InO3", "space_group": "C2/m", "property": "band gap", "method": {"name": "HSE06, without phonons or spin–orbit coupling, but for the values that name the coupling", "program": "dft", "known_error": "In our tests HSE06 closed several narrow gaps, of up to 0.3 eV, and an optical one of 0.75 eV. A zero can also be false where the real crystal has a lower symmetry."}, "notes": ["The calculation keeps the crystal's symmetry, so it could miss a gap that needs orbitals or charges to order, or atoms to pair."], "values": {"band_gap_eV": 0.0, "band_gap_with_spin_orbit_eV": 0.0}, "structure": {"cell": {"a": 14.903, "b": 4.02, "c": 12.625, "beta": 122.76}, "sites": [["La", "4i", 0.1257, 0, 0.3953], ["La", "4i", 0.1254, 0, 0.9328], ["La", "4i", 0.3467, 0, 0.3012], ["In", "4i", 0.4038, 0, 0.852], ["O", "4i", 0.0617, 0, 0.6829], ["O", "4i", 0.3068, 0, 0.0979], ["O", "4i", 0.3264, 0, 0.4843]], "relaxed_in": "r²SCAN", "starting_structure": "a guess, made by putting other elements into another crystal's structure, and relaxing or resizing it with learned potentials"}, "ground_state": {"method": "r²SCAN", "program": "dft", "energy_above_hull_meV_per_atom": 7, "band_gap_eV": 0.0, "magnetic_order": "none"}, "notes_on_the_results": {"notes": ["When HSE06 is made self-consistent with spin–orbit coupling, there is still no gap."]}, "run_times": {"this_property": ["HSE06 single point with band energies (14 atoms, 54 k-points, bands at 9 k-points): 8.6 min on 16 vCPUs (AMD EPYC).", "r²SCAN+SOC single point with band energies (14 atoms, 108 k-points, with a search for the band edges over many further k-points): 43 s on 16 vCPUs (AMD EPYC).", "HSE06+SOC single point with band energies (14 atoms, 54 k-points, bands at 1 k-point): 29 min on 32 vCPUs (AMD EPYC).", "Together these used 18 vCPU-hours."]}}